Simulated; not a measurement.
{"formula": "BiSb3Te6", "space_group": "R-3m", "property": "point defect", "of": {"defect": "interstitial Te"}, "method": {"name": "DD-RSH-CAM supercell at one k-point, with the atoms held where r²SCAN+rVV10 left them after a search in PBEsol, and corrected for its size", "program": "VASP 6.6.1, with our DFT code for the band gap and the permittivities, and pydefect 0.10.1 for the correction", "known_error": "This sort of defect wasn't checked systematically, but donors' levels deeper than 0.1 eV were 0.4 eV from measured ones on average, and anion vacancies' 0.2 eV."}, "notes": ["Those differ slightly, which adds to the error of any difference between the runs, and can by itself fail a check.", "Only its likeliest places were calculated, so a lower one may have been missed. Only the nearest neighbours are listed, so longer bonds may be left out.", "The remaining notes are on the crystal's structure and ground state.", "The ground state's band edges weren't searched for again with spin–orbit coupling, so its gap with that may be too wide. The ground state's two gaps alone don't show whether spin–orbit coupling has inverted the bands.", "Without spin–orbit coupling, the gap in r²SCAN+rVV10 of a compound of Pb, Bi or Po can be far wider than the real one, as it is in PbTe and Bi₂Te₃.", "With spin–orbit coupling a gap in r²SCAN+rVV10 is usually too narrow, unless the bands are inverted, so it needn't be nearer the real one than the gap without."], "caution": "Some of these results are doubtful; see the notes after them.", "structure": {"cell": {"a": 8.628, "c": 31.106}, "sites": [["Bi", "6c", 0, 0, 0.3984], ["Sb", "18h", 0.1659, 0.8341, 0.9363], ["Te", "3a", 0, 0, 0], ["Te", "6c", 0, 0, 0.2162], ["Te", "9e", 0.5, 0, 0], ["Te", "18h", 0.1621, 0.8379, 0.1192]], "relaxed_in": "r²SCAN+rVV10", "starting_structure": "an ordered model of a disordered alloy, made by putting other elements into a structure from the Materials Project or the Crystallography Open Database and relaxing it with the learned potential PET-OMat"}, "values": {"host_band_gap_eV": 0.38, "stable_charges": [0], "transition_levels": []}, "ground_state": {"method": "r²SCAN+rVV10", "program": "our DFT code", "energy_above_hull_meV_per_atom": 0, "magnetic_order": "none"}, "notes_on_the_results": {"notes": ["Charges from +4 to −2 were calculated, in a supercell of 60 atoms whose images lie 11.5 Å apart. There, at one mean-value k-point, away from Γ, VASP relaxed 24 defect structures with PBEsol, and then, with r²SCAN+rVV10, the best at each charge that the defect held. A relaxation stops, often at its first step in the second functional, once it is predicted to gain under 4 meV more in the first or 8 meV in the second, and that gain is counted. One that runs out of steps may have up to 50 meV left. The size correction (after Kumagai and Oba) uses a static permittivity of 26 to 154 by axis, from our DFT code's perturbation theory with r²SCAN. That functional gives this crystal a direct gap of only 0.39 eV, so the permittivity is a rough one, from a coarse k-mesh that avoids the points of high symmetry.", "VASP then ran DD-RSH-CAM on five of the defect's structures and on the perfect cell, with the atoms held. Those are the states that were stable in r²SCAN or might become so, and the hybrid hasn't tested any other charge. The valence-band top is the perfect cell's highest level, moved by r²SCAN's step from its k-point to the true top, and the gap of 0.4 eV is DD-RSH-CAM's by our DFT code. These values leave out spin–orbit coupling, which narrows the ground state's gap by 0.20 eV. DD-RSH-CAM's share of exact exchange falls from 100% at short range to 3% at long range, which is the inverse of the crystal's electronic permittivity, and is half way between at 0.4 Å.", "The defect is neutral at every Fermi level, with no level found in the gap. No positive state was found to be stable in the gap (though the crossing (+1/0) lies only 0.10 eV inside the valence band). No negative state was found to be stable in the gap.", "Counting from the valence-band top, the study from r²SCAN+rVV10's energies, in HSE06's gap of 0.5 eV, has no level in the gap.", "At a charge of 0, it has 3 Te at 2.74 to 3.31 Å, 1 Sb at 2.86 Å and 1 Bi at 3.14 Å, and one Te atom has moved 1.4 Å away from it."]}, "run_times": {"this_property": ["Our DFT code, r²SCAN DFPT permittivity and Born charges with their ground state (20 atoms, 108 k-points, 108-point k-mesh for the density and further k-points of its own for the field's response): 7.5 min on 16 vCPUs (AMD EPYC).", "Our DFT code, RPA@r²SCAN dielectric matrix at one q-point with its ground state (20 atoms, 1 k-point, 2,789 empty bands, 100 eV screening cutoff): 64 s on 16 vCPUs (AMD EPYC).", "Our DFT code, DD-RSH-CAM single point (20 atoms, 25 k-points): 2.9 min on 16 vCPUs (AMD EPYC).", "Our DFT code, DD-RSH-CAM's screened stand-in single point with band energies (20 atoms, 25 k-points, bands at 5 k-points): 3.5 min on 32 vCPUs (AMD EPYC).", "Our DFT code, r²SCAN single point (20 atoms, 16 k-points): 11 s on 4 vCPUs (AMD EPYC).", "Our DFT code, r²SCAN single point (20 atoms, 108 k-points): 8 s on 16 vCPUs (AMD EPYC).", "Our DFT code, r²SCAN single point with band energies, 3 runs (20 atoms, 49 k-points): from 10 s (bands at 14 k-points) to 16 s (bands at 39 k-points) on 16 vCPUs (AMD EPYC), summing to 37 s.", "Our DFT code, r²SCAN single point with band energies (20 atoms, 36 k-points, bands at 4 k-points): 14 s on 4 vCPUs (AMD EPYC).", "Our DFT code, HSE06 single point with band energies (20 atoms, 25 k-points, bands at 5 k-points): 3.6 min on 32 vCPUs (AMD EPYC).", "Our DFT code, r²SCAN DFPT permittivity and Born charges with their ground state (20 atoms, 16 k-points): 5.5 min on 16 vCPUs (AMD EPYC).", "Our DFT code, r²SCAN DFPT Γ-point phonons with their ground state (20 atoms, 16 k-points): 32 min on 16 vCPUs (AMD EPYC).", "pydefect, finite-size charge corrections, 28 runs: 2 to 4 s each on 4 vCPUs, summing to 65 s.", "Its runs, timed or not, include those on the perfect crystal, and the semilocal search for the defect's structures."]}}